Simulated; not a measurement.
{"formula": "Cu2CdGeS4", "space_group": "Pmn2_1", "property": "relaxed structure and ground state", "method": {"name": "PBE", "program": "VASP 6.6.1", "in_general": "The crystal is relaxed with density functional theory in VASP, a plane-wave PAW code, using PBE, a GGA functional, with spin. DFT starts from a learned potential's guess (PET-MAD or PET-OMat) where that lies near the starting structure, and from the starting structure too where the guess goes far. A few collinear magnetic orders are tried wherever a moment survives, and the relaxation keeps the starting symmetry unless such an order lowers it. All this is at 0 K, for perfectly ordered crystals, without zero-point energy, spin–orbit coupling, a Hubbard U or long-range dispersion forces. VASP gives the energies, forces and stresses, and our own optimiser moves the atoms and the cell, with the stress corrected for the finite cutoff."}, "structure": {"cell": {"a": 7.772, "b": 6.616, "c": 6.352}, "sites": [["Cu", "4b", 0.249, 0.171, 0], ["Cd", "2a", 0, 0.3436, 0.4988], ["Ge", "2a", 0, 0.6768, 0.9964], ["S", "2a", 0, 0.3433, 0.9029], ["S", "2a", 0, 0.7045, 0.3551], ["S", "4b", 0.2315, 0.8452, 0.8635]], "relaxed_in": "PBE", "starting_structure": "a measured one from the Crystallography Open Database", "before_relaxation": {"space_group": "Pmn2_1", "cell": {"a": 7.692, "b": 6.555, "c": 6.299}, "sites": [["Cu", "4b", 0.248, 0.176, 0], ["Cd", "2a", 0, 0.348, 0.495], ["Ge", "2a", 0, 0.679, 0.99], ["S", "2a", 0, 0.351, 0.894], ["S", "2a", 0, 0.699, 0.338], ["S", "4b", 0.226, 0.844, 0.859]]}}, "values": {"volume_Å3_per_atom": 20.41, "density_g_per_cm3": 4.48, "formation_energy_eV_per_atom": -0.413, "band_gap_eV": 0.32, "least_direct_gap_eV": 0.32, "magnetic_order": "none"}, "measured": ["Measured at an unlisted temperature: a = 7.692 Å, b = 6.555 Å and c = 6.299 Å (Parthé et al., Acta Crystallographica B 25, 1164, 1969; COD 2107119). The relaxed volume is 2.8% larger. In the measured cell, the relaxed fractional coordinates put every atom within 0.09 Å of its measured place."], "notes_on_the_results": {"notes": ["Relaxed Cu₂CdGeS₄: space group Pmn2_1, 16 atoms in the primitive cell, 20.41 Å³ per atom, 4.48 g/cm³", "Neighbours: Cu has 4 S (1 at 2.31, 1 at 2.32 and 2 at 2.33 Å) [CuS₄ tetrahedron, angles 103 to 115°]. Cd has 4 S (1 at 2.56, 1 at 2.57 and 2 at 2.58 Å) [CdS₄ tetrahedron]. Ge has 4 S (3 at 2.28 and 1 at 2.29 Å) [GeS₄ tetrahedron, angles 104 to 112°]. S1 has 1 Ge at 2.28 Å, 2 Cu at 2.33 Å and 1 Cd at 2.57 Å. S2 has 1 Ge at 2.29 Å, 2 Cu at 2.31 Å and 1 Cd at 2.56 Å. S3 has 1 Ge at 2.28 Å, 2 Cu at 2.32 and 2.33 Å and 1 Cd at 2.58 Å. The shortest Cu–Cd distance is 3.76 Å, Cu–Ge 3.80 Å, Cd–Ge 3.85 Å and Cu–Cu 3.87 Å.", "Formation energy: −0.413 eV per atom, from fcc Cu (space group Fm-3m), hcp Cd (space group P6_3/mmc), Ge (space group Fd-3m) and orthorhombic S₈ (space group Fddd).", "Magnetism: no moments survive from a start with parallel spins.", "Band gap (PBE): 0.32 eV, direct, at Γ."]}, "run_times": {"this_calculation": ["VASP, PBE single point, 3 runs (16 atoms): from 60 s (3×3×3 k-mesh, spin-polarised, light settings) to 85 s (64 k-points) on 32 vCPUs (AMD EPYC), summing to 3.7 min.", "The learned potential PET-OMat, finite-difference Hessian to precondition DFT's relaxation (16 atoms): 8 s on 4 vCPUs (Intel Xeon).", "VASP, PBE relaxation (16 atoms, 36 k-points, 3 steps): 1.8 min on 32 vCPUs (AMD EPYC).", "VASP, PBE single point with band energies (16 atoms, 72 k-points, bands at 99 k-points): 3.4 min on 32 vCPUs (AMD EPYC).", "Together these used 4.8 vCPU-hours."]}}